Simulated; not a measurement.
{"formula": "CaIn4", "space_group": "C2/m", "property": "orbital make-up of the electronic states", "method": {"name": "r²SCAN, with Löwdin's projections of the states", "program": "our DFT code", "known_error": "In our tests on 61 crystals, our DFT code and VASP agreed within 0.05 eV on a centre and 1 point on a share nine times in ten, but another choice of orbitals often changes a share by 10 to 60% of itself, and typically moves a centre by 0.1 eV, or by 0.3 for an early metal's d and 0.7 for a metal's p."}, "notes": ["Our DFT code projects the states on free atoms' orbitals, made orthogonal by Löwdin's method, and our own script averages over energy, so counts and shares are approximate.", "A shell's centre is the mean energy of the middle 80% of its filled states, over all its element's atoms, and its marks are the means around their 10% and 90% points. Its count includes its share of the bonds, so a formally empty shell has one too.", "Energies are from the Fermi level, and states are counted down to −17 eV. A shell may have gaps between its marks, so its centre is a mean and needn't be a level. Weight in a distant band can pull a mark far out, and the centre too.", "Densities of states are of both spins, and are converged to about 5%, except beside narrow peaks and in dips. Those at the Fermi level are averaged over about 0.1 eV, so beside a steep edge they take in its tail.", "The rest of the states lies in shells that aren't named, such as most elements' outer s, or in no orbital, as between the atoms. Most metals' empty p shells aren't projected on, so their neighbours' counts and shares take in part of that weight.", "The empty d shell of Ca is projected on for the shares, and not for the counts.", "The d shell of Ca is wide enough to take in part of the neighbours' states, so its weight at the Fermi level can be too high.", "These states are calculated without spin–orbit coupling, which would split In 5p."], "caution": "The crystal's structure or ground state is in some doubt; see the notes after the results.", "values": {"filled_shells": {"In 5s": {"electrons_per_atom": 1.2, "centre_eV": -5.84, "lower_mark_eV": -8.6, "upper_mark_eV": -2.2}, "In 5p": {"electrons_per_atom": 2.2, "centre_eV": -3.05, "lower_mark_eV": -7.2, "upper_mark_eV": -0.9}}, "states_at_the_fermi_level_per_eV_per_atom": 0.27, "mean_states_per_eV_per_atom_in_ranges_from_the_fermi_level": {"−1.5 to 0 eV": 0.37, "−0.3 to 0 eV": 0.24, "0 to 0.3 eV": 0.34, "0 to 1.5 eV": 0.49}, "shares_at_the_fermi_level_percent": {"In 5p": 56, "In 5s": 22, "Ca 3d": 16, "the rest": 6}, "states_at_the_fermi_level_per_eV_per_atom_of_its_element": {"Ca 3d": 0.22, "In 5s": 0.075, "In 5p": 0.19}}, "structure": {"cell": {"a": 12.829, "b": 4.753, "c": 9.672, "beta": 110.8}, "sites": [["Ca", "4i", 0.1331, 0, 0.1921], ["In", "4i", 0.1835, 0, 0.8603], ["In", "4i", 0.1886, 0, 0.5571], ["In", "4i", 0.4285, 0, 0.0877], ["In", "4i", 0.4401, 0, 0.5972]], "relaxed_in": "r²SCAN", "starting_structure": "a calculated one, made by putting other elements into a structure from the Materials Project or the Crystallography Open Database and relaxing it with the learned potential PET-OMat"}, "ground_state": {"method": "r²SCAN", "program": "our DFT code", "energy_above_hull_meV_per_atom": 15, "magnetic_order": "none"}, "notes_on_the_results": {"notes": ["Within 1.5 eV of the Fermi level the density of states, per eV and atom and averaged over about 0.1 eV, is highest (0.70) at the upper end of that range. Within 1.5 eV of the Fermi level it is lowest (0.21) at −0.35 eV.", "The remaining notes are on the crystal's structure and ground state.", "Learned potentials relaxed some other structures of this formula and put them higher, and DFT didn't calculate them, so one may still be lower."]}, "run_times": {"this_property": ["Our DFT code, r²SCAN single point with density of states, 2 runs (10 atoms, 256 k-points, 1,800-point k-mesh for the density of states): 55 to 74 s each on 16 vCPUs.", "Of these, the runs added for the analysis of the shells (methods run: r²SCAN) used 20 vCPU-minutes.", "Of these, the runs added for the analysis of the Fermi level (methods run: r²SCAN) used 15 vCPU-minutes.", "A calculation may also rest on runs that weren't added for it."]}}